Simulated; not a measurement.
{"formula": "ZrO2", "space_group": "P4_2/nmc", "property": "point defect", "of": {"defect": "interstitial Au"}, "method": {"name": "DD-RSH-CAM supercell at one k-point, with the atoms relaxed from where r²SCAN left them after a search in PBEsol, and corrected for its size", "program": "VASP 6.6.1, with our DFT code for the band gap and the permittivities, and pydefect 0.10.1 for the correction", "known_error": "Only four levels of V to Ni in semiconductors were checked, which were 0.5 eV from measured ones on average and up to 1.2; those tests had no relaxation in the hybrid and no 4d or 5d guest. This method failed a later check on impurities of many sorts, though it would have passed without the cases in Ge. It missed 6 of 24 measured levels, and we allowed at most a fifth. With each missed one put at a band edge, it was off by 19% of the gap on average, and a guess of mid-gap by 28%. That leaves out 82 more, which it hadn't settled or hadn't been run for. Of the 17 in hosts other than Ge it missed 3, and was off by 14%, against that guess's 25%."}, "notes": ["Charges from +4 to −3 were calculated, in a supercell of 60 atoms whose images lie 9.6 Å apart. There, at one mean-value k-point, away from Γ, VASP relaxed 20 defect structures with PBEsol, and then, with r²SCAN, the best at each charge that the defect held. A relaxation stops, often at its first step in the second functional, once it is predicted to gain under 4 meV more in the first or 8 meV in the second, and that gain is counted. One that runs out of steps may have up to 50 meV left. The size correction (after Kumagai and Oba) uses a static permittivity of 18 to 75 by axis.", "Spin–orbit coupling is left out, though it is strong in the 5d shell of Au, so any level or spin that involves that shell is less sure.", "The remaining notes are on the crystal's structure and ground state.", "The gap in r²SCAN is typically 20 to 30% too narrow, by our tests."], "caution": "Some of these results are doubtful; see the notes after them.", "values": {"stable_charges": null, "transition_levels": null}, "structure": {"origin_choice": 2, "cell": {"a": 3.601, "c": 5.228}, "sites": [["Zr", "2a", 0.75, 0.25, 0.75], ["O", "4d", 0.25, 0.25, 0.0532]], "relaxed_in": "r²SCAN", "starting_structure": "a calculated one from the Materials Project"}, "ground_state": {"method": "r²SCAN", "program": "our DFT code", "energy_above_hull_meV_per_atom": 27, "magnetic_order": "none"}, "notes_on_the_results": {"notes": ["The defect's levels aren't settled, since at a charge of −2 and −3 the whole cell rearranged. Started from the same rearrangement, the perfect supercell gains nothing that matters in PBEsol, so the rearrangement is the defect's own, and reaches too far for this cell. The study goes on without counting those runs of the defect, so none of the numbers below is settled. That leaves no calculated state at a charge of −2, though one there may be stable. It may lie far lower, so any formation energy below may be far too high, and any charge beyond those that were calculated is a guess.", "VASP then relaxed the perfect cell and nine of the defect's structures in DD-RSH-CAM, on the same lattice. The perfect cell's atoms moved by up to 0.02 Å, which gained 0.04 eV, and the defect's structures were given the same moves beforehand. The valence-band top is the perfect cell's highest level, moved by r²SCAN's step from its k-point to the true top. The gap of 6.66 eV is DD-RSH-CAM's by our DFT code on r²SCAN's structure, plus the 0.04 eV by which relaxing widened it at the cell's k-point. DD-RSH-CAM's share of exact exchange falls from 100% at short range to 20% at long range, which is the inverse of the crystal's electronic permittivity, and is half way between at 0.3 Å. Where a band edge is made of d levels whose shell isn't full, DD-RSH-CAM's gap can be far too wide: by 1 to 3 eV in the monoxides from MnO to NiO (Liu et al., 2020, J. Phys.: Condens. Matter 32, 015502). In our tests it is 0.7 eV too wide in TiO₂, whose shell is empty, and in LiCoO₂, whose cobalt has no moment, it is 6.5 eV where HSE06 gives 4.2.", "As the Fermi level rises through the gap, the defect's charge goes from +4 to +3, then +1, then −1, then −3. (+4/+3) lies 1.53 eV above the valence-band top and 5.13 eV below the conduction-band bottom. (+3/+1) lies 2.47 eV above the valence-band top and 4.19 eV below the conduction-band bottom. It takes more than one electron at once (negative U), and there the charge +2 lies 0.15 eV higher. (+1/−1) lies 4.50 eV above the valence-band top and 2.16 eV below the conduction-band bottom. It takes more than one electron at once (negative U), and there the charge 0 lies 0.47 eV higher. (−1/−3) isn't settled: at a charge of −2, a state that holds its hole may be missing. Whatever that state's energy, the charges −1 and −3 cross 5.99 eV above the valence-band top and 0.67 eV below the conduction-band bottom. The charge of −1 may not be stable at all, since the state at a charge of −2 may lie lower.", "Counting from the valence-band top, the study from r²SCAN's energies, in HSE06's gap of 5.7 eV, has (+4/+3) at 1.22 eV; (+3/+1) at 2.04 eV; (+1/−1) at 3.74 eV; (−1/−3) unsettled at 5.43 eV. That puts (+4/+3) 4.48 eV, (+3/+1) 3.67 eV and (+1/−1) 1.97 eV below HSE06's conduction-band bottom.", "At a charge of +3, it has 4 O at 1.96 to 2.00 Å. At a charge of +4, with one unpaired electron and 81% of the atoms' spin on two O and one Au, it has 6 O at 1.97 to 2.25 Å. At a charge of +1, it has 8 O at 2.29 to 2.47 Å and 4 Zr at 2.76 Å. At a charge of −1, it has 7 O at 2.41 to 2.90 Å and 3 Zr at 2.56 to 2.60 Å, and one O atom has moved 2.0 Å away from it. At a charge of −3, it has 8 O at 2.32 to 2.81 Å and 4 Zr at 2.64 to 2.81 Å, and one O atom has moved 1.1 Å away from it.", "The defect's own relaxation in DD-RSH-CAM gained 0.07 eV at +4, 0.08 eV at +3, 0.05 eV at +2, 0.04 eV at +1, 0.07 eV at 0, 0.10 eV at −1 and 0.16 eV at −3.", "At a charge of −1 the defect can capture a hole from the valence-band top, which frees 4.04 eV. Its luminescence isn't settled, since its levels aren't, so these numbers are only for information. The atoms then move, by 10.6 amu^½ Å in mass-weighted distance, and give 1.57 eV to phonons, so the emission peaks at 2.47 eV. Of that relaxation, 0.38 eV is the correction for the cell's size, mostly for the ions' polarisation beyond it. The motion and its forces are only those within the cell. By the forces that set off that motion, the phonons' mean energy is 39 meV, and so the Huang–Rhys factor is 40. That makes the band 0.59 eV wide at half its height in the cold, and 0.73 eV at 300 K. The two states' parabolas cross 0.97 eV up, which is the classical barrier to capture without light. Any error in DD-RSH-CAM's gap passes into these energies. This capture is at the level (0/−1), 4.04 eV above the valence-band top and 2.62 eV below the conduction-band bottom. That isn't among the levels above, since the state at a charge of 0 misses being stable by 0.47 eV where it comes nearest. In that state, with one unpaired electron and 47% of the atoms' spin on one Au and one O, it has 8 O at 2.32 to 2.73 Å and 3 Zr at 2.60 to 2.66 Å, and one O atom has moved 0.9 Å away from it.", "At a charge of −2 and −3 at least one starting structure didn't settle, or rearranged the whole cell, and is left out. Where Au has a partly filled d or f shell, its levels are less sure, since its starting structures and spins come from semilocal functionals, and a hybrid too can misplace such a shell.", "These further numbers aren't settled. States at a charge of −2 and −3 aren't counted, since the whole cell rearranged before the hybrid's own relaxation. If they are counted, then by DD-RSH-CAM's own states, at +4, +3, +2, +1, 0, −1, −2 and −3, (−1/−2) lies 0.94 eV below the conduction-band bottom, and (−2/−3) lies 0.62 eV below the conduction-band bottom.", "No charge more positive than +4 was calculated, though it may reach one, so a level may be missing. Each charge's spin was chosen at a k-point that splits degenerate levels, and in PBEsol unless another came close there, so a higher one may be the true one. Only its likeliest places were calculated, so a lower one may have been missed. At a charge of −1 it has pushed one O so far that it may have taken that atom's site, and left that atom as the interstitial. The two may then cost less apart. Only the nearest neighbours are listed, so longer bonds may be left out.", "No functional gave this defect settled charges or levels, so there are none to compare.", "Across a series of dopants between the atoms in this crystal, r²SCAN, HSE06 and DD-RSH-CAM mostly agree on the trend of the levels that all three give as values. Among 11 dopants, 33 pairs of those levels have the same charges and lie at least 5% of the gap apart in some functional, and all three put 28 of these pairs in the same order. That leaves out any level that one of them doesn't settle, on which they may agree less. On whether a dopant can turn positive, negative, both or neither anywhere in the gap, they agree for 10 of the 11 whose stable charges all three give.", "The remaining notes are on the crystal's structure and ground state.", "The crystal lies 27 meV per atom above another structure of this formula, a measured one (COD 2300296) in space group P2_1/c."]}, "run_times": {"this_property": ["Our DFT code, r²SCAN DFPT permittivity and Born charges with their ground state (6 atoms, 150 k-points, further k-points of its own for the field's response): 7 s on 4 vCPUs (AMD EPYC).", "Our DFT code, RPA@r²SCAN dielectric matrix at one q-point with its ground state (6 atoms, 8 k-points, 609 empty bands, 150 eV screening cutoff): 5 s on 4 vCPUs (AMD EPYC).", "Our DFT code, DD-RSH-CAM single point (6 atoms, 72 k-points): 10 s on 16 vCPUs (AMD EPYC).", "Our DFT code, DD-RSH-CAM's screened stand-in single point with band energies (6 atoms, 72 k-points, bands at 4 k-points): 15 s on 16 vCPUs (AMD EPYC).", "Our DFT code, r²SCAN single point (6 atoms, 150 k-points): 6 s on 4 vCPUs (Intel Xeon).", "Our DFT code, HSE06 single point with band energies (6 atoms, 72 k-points, bands at 4 k-points): 11 s on 16 vCPUs (AMD EPYC).", "Our DFT code, r²SCAN single point with band energies (6 atoms, 256 k-points, bands at 4 k-points): 9 s on 4 vCPUs (Intel Xeon).", "Our DFT code, r²SCAN DFPT Γ-point phonons, permittivity and Born charges with their ground state (6 atoms, 150 k-points, further k-points of its own for the field's response): 19 s on 4 vCPUs (AMD EPYC).", "pydefect, finite-size charge corrections, 35 runs: 2 to 3 s each on 4 vCPUs, summing to 83 s.", "Its runs, timed or not, include those on the perfect crystal, and the semilocal search for the defect's structures."]}}